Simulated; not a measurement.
{"what": "Modifying a surface, as before an etch: added H, on bare TiN(100)", "coverage": "12 H atoms in the cell, which is 16.8 per nm², or 3/2 for each (1×1) cell of the unreconstructed face", "series": "The coverage changes, through 1, 2, 4, 6, 8, 12 and 16 in the cell.", "method": "Plane-wave PAW DFT in our DFT code, with a smooth cutoff centred on 570 eV, a shifted 4×4 mesh, a dipole correction, and Gaussian smearing of 0.2 eV, extrapolated to zero. Slabs and gases were relaxed in r²SCAN+rVV10. RPBE and rev-vdW-DF2 are single points on the r²SCAN+rVV10 structures and lattice, and of those only rev-vdW-DF2 has dispersion. The cell keeps the untreated lattice, so a modified layer can be strained. Energies have no zero-point, thermal or spin–orbit terms, and none is a barrier. Each slab's energy had a search for lower electronic states, spin-polarised ones included. Each gas is the lowest of a few shapes, in each functional's own lowest spin, which needn't be the measured ground state.", "starting_surface": "Ti₃₂N₃₂, over 71.4 Å². The slab was cut from the bulk crystal, with 4 atomic layers. The lowest 2 are held at the bulk's places.", "search": "Basin hopping with short anneals, on the learned potentials PET-MAD-XS and PET-MAD-S (1.6), which have no spin, tried 13,250 structures, with the added atoms on the surface, in its bonds and beneath it. From the lowest, 400 more were tried on another learned potential. The lowest structures on like materials and with other added elements were also tried here, first on a learned potential. The surface's own atoms could move, but none was added or lost. A structure didn't count if a molecule had come off (but for a hydride that hydrogen bonds hold), if two like added atoms had bonded, if one lay among the held atoms, or if it stood over 6 Å above the starting top. DFT calculated 20 of them and relaxed 7, with PET-MAD-S choosing the optimiser's steps. DFT ranked them without spin, apart from the few that had a search for lower states. The lowest in this cell needn't be the real surface's form, nor one that it can reach.", "known_errors": "This surface's values haven't been checked against measurements. On elemental metals, r²SCAN+rVV10 overbound 14 measured adatoms by a mean 12% of their bonds (0.41 eV), and RPBE erred by 5%. Against nine measured enthalpies of reactions among main-group gases, the bare electronic energies were off by a mean 2% (0.16 eV) in r²SCAN+rVV10, 8% in RPBE, 5% in rev-vdW-DF2 and 2% in HSE06. Against four of tungsten's fluorides, which also lack spin–orbit coupling, r²SCAN+rVV10 overbound by a mean 7% (0.9 eV). Removal energies haven't been checked against measurements, and aren't etch rates. They can jump by several eV between coverages, with how well the hole heals. Of about 1,600 whose remaining atoms another calculation also reached, a fifth were over 10% lower with the rest in its lowest known form. RPBE's removal energies can be far below the others'. In one test each on Si, TiN and HfO₂, relaxing the slabs in RPBE at its own volume raised them by 1, 5 and 19% (up to 0.65 eV), which closed under a fifth of that difference. A second search, twice as hard and from another seed, ended over 0.05 eV a cell above or below the first in 3 of 78 plain overlayers, and in 33 of 76 rebuilt layers. Those 33 differed by a median 3% of the mean reaction energy (0.04 eV), and four by over 10%. On the same structures and one k-point, VASP differed from our DFT code by a mean 0.7% in both 173 reaction energies (0.01 eV) and 100 removal energies (0.03 eV). Lower structures can still have been missed. A rebuilt layer's shift of levels depends on the structure that its search ended in, which all the methods share. In 76 such layers a second search moved it by a mean 22% (0.24 eV) in r²SCAN+rVV10, and by up to 2 eV, with a change of sign. It moved 78 plain overlayers' shifts by a mean 4%, and seven of those by 0.05 to 0.5 eV. We relaxed six structures on this face again in r²SCAN+rVV10, on a slab with two more free layers. That raised their mean reaction energies by 1 to 5% (0.05 to 0.13 eV), and moved their changes of the work function by at most 4%.", "lowest_structure_in_r²SCAN+rVV10": "Back bonds broken in the cell: 8. Added atoms that lie beneath a neighbour, other than H on N, O or a halogen: 0. Formed, and still on the surface: 2 NH₃ (2 bonded to an atom of the surface).", "reaction_energies_eV (negative is downhill)": [{"reaction": "1/2 H₂(g) → H(surface)", "mean_from_the_starting_surface": {"r²SCAN+rVV10": 0.01, "RPBE": 0.12, "rev-vdW-DF2": 0.05}, "methods_on_its_sign": "too near zero to tell", "mean_from_8_to_12_in_the_cell": {"r²SCAN+rVV10": -0.09, "RPBE": 0.09, "rev-vdW-DF2": -0.01}}, {"reaction": "H(g) → H(surface)", "mean_from_the_starting_surface": {"r²SCAN+rVV10": -2.33, "RPBE": -2.17, "rev-vdW-DF2": -2.38}, "methods_on_its_sign": "they agree"}], "taking_off_an_atom": {"about": "The energy to take one atom of the surface into the gas, alone or with ligands from within 5 Å. PET-MAD-S ranked up to 12 unlike atoms that have enough within that reach, mostly with only their own and the nearest others, and DFT relaxed what the easiest of those left behind. That had no further search, so each value is an upper bound on its reaction's energy in this cell. A lone atom was taken from a modified site. Bonds and moves are net changes, since a like atom can drop into the hole. Only these products were tried.", "from_this_surface": [{"leaves_as": "TiH(g)", "its_unpaired_electrons_in_r²SCAN+rVV10": 3, "energy_eV": {"r²SCAN+rVV10": 7.09, "RPBE": 6.24, "rev-vdW-DF2": 7.41}, "methods_on_the_sign": "they agree", "bonds_cut": {"Ti–N": 3, "Ti–H": 3, "Ti–Ti": 1}, "net_bonds_gained_by_the_rest": {"Ti–H": 2}, "its_ligands": "It had 1 of its 1 ligand already.", "atoms_tried": 5, "largest_move_of_the_rest_Å": 1.26}, {"leaves_as": "NH₃(g)", "its_unpaired_electrons_in_r²SCAN+rVV10": 0, "energy_eV": {"r²SCAN+rVV10": 1.54, "RPBE": 0.85, "rev-vdW-DF2": 1.39}, "methods_on_the_sign": "they agree", "bonds_cut": {"Ti–N": 1}, "net_bonds_gained_by_the_rest": {"Ti–H": 1}, "its_ligands": "It had 3 of its 3 ligands already.", "atoms_tried": 4, "largest_move_of_the_rest_Å": 1.08}], "from_the_starting_surface": [{"leaves_as": "Ti(g)", "its_unpaired_electrons_in_r²SCAN+rVV10": 4, "energy_eV": {"r²SCAN+rVV10": 8.52, "RPBE": 8.07, "rev-vdW-DF2": 9.17}, "methods_on_the_sign": "they agree", "bonds_cut": {"Ti–N": 5}, "atoms_tried": 1, "largest_move_of_the_rest_Å": 0.13}]}, "the_modified_layer": {"about": "All in r²SCAN+rVV10, as means over each group. For the surface's own atoms, two numbers are the values before and after the modification. Bonds are judged by distance. A back bond joins two of the starting surface's atoms, other than H and terminal groups, and counts as broken once it's 25% longer or another atom has gone into it. ICOHP (more negative for a stronger covalent bond, and not a bond energy) and the bond order ICOBI come from our DFT code's own, still provisional projection, and compare only between bonds of the same elements. Bader's charges are left out where their basins are in doubt. Löwdin's depend on the projection, and show only trends.", "added_atoms": [{"atoms": "6 H, bonded to 1 N", "height_over_those_Å": 0.34, "Bader_charge_e": 0.41, "Löwdin_charge_e": 0.34, "H–N": {"length_Å": 1.019, "ICOHP_eV": -8.86, "ICOBI": 0.84}}, {"atoms": "3 H, bonded to 1 Ti", "height_over_those_Å": 1.76, "Bader_charge_e": -0.56, "Löwdin_charge_e": -0.38, "H–Ti": {"length_Å": 1.803, "ICOHP_eV": -3.1, "ICOBI": 0.62}}, {"atoms": "2 H, bonded to 5 Ti", "height_over_those_Å": 0.25, "Bader_charge_e": -0.7, "Löwdin_charge_e": -0.3, "H–Ti": {"length_Å": 2.173, "range_Å": [1.96, 2.34], "ICOHP_eV": -1.05, "ICOBI": 0.15}}, {"atoms": "1 H, bonded to 2 Ti", "height_over_those_Å": 1.1, "Bader_charge_e": -0.61, "Löwdin_charge_e": -0.34, "H–Ti": {"length_Å": 1.932, "range_Å": [1.91, 1.96], "ICOHP_eV": -2.06, "ICOBI": 0.38}}], "lowest_and_highest_added_atom_over_the_starting_top_Å": [-0.24, 2.62], "mean_distance_to_the_nearest_like_added_atom_Å": {"H": 1.84}, "the_surface's_atoms": [{"atoms": "2 lifted N, bonded to 3 H of the added atoms", "rise_Å": 2.13, "Bader_charge_e": [-1.78, -1.19], "change_of_Löwdin_charge_e": 0.2, "back_bonds_an_atom": {"before": 5.0, "kept": 1.0, "broken": 4.0}, "kept_back_bonds": {"to": "Ti", "length_Å": [2.12, 2.202], "ICOHP_eV": [-3.38, -2.8], "ICOBI": [0.549, 0.393]}}, {"atoms": "5 Ti, bonded to 1 H of the added atoms", "rise_Å": 0.06, "Bader_charge_e": [1.82, 1.8], "change_of_Löwdin_charge_e": -0.04, "back_bonds_an_atom": {"before": 5.4, "kept": 5.0, "broken": 0.4}, "kept_back_bonds": {"to": "N", "length_Å": [2.1, 2.112], "ICOHP_eV": [-3.35, -3.26], "ICOBI": [0.517, 0.484]}}, {"atoms": "2 Ti, bonded to 2 H of the added atoms", "rise_Å": 0.13, "Bader_charge_e": [1.84, 1.81], "change_of_Löwdin_charge_e": -0.09, "back_bonds_an_atom": {"before": 5.0, "kept": 4.0, "broken": 1.0}, "kept_back_bonds": {"to": "N", "length_Å": [2.085, 2.087], "ICOHP_eV": [-3.55, -3.47], "ICOBI": [0.585, 0.544]}}, {"atoms": "2 Ti, bonded to 3 H of the added atoms", "rise_Å": 0.06, "Bader_charge_e": [1.84, 1.72], "change_of_Löwdin_charge_e": -0.08, "back_bonds_an_atom": {"before": 5.0, "kept": 3.0, "broken": 2.0, "new": {"Ti": 1.0}}, "kept_back_bonds": {"to": "N", "length_Å": [2.074, 2.015], "ICOHP_eV": [-3.61, -4.12], "ICOBI": [0.598, 0.69]}}], "broken_back_bonds_in_the_cell": 8}, "levels_eV": {"work_function_before_and_after": {"r²SCAN+rVV10": [2.8, 3.46], "RPBE": [2.63, 3.37], "rev-vdW-DF2": [3.19, 3.73]}, "its_change": {"r²SCAN+rVV10": 0.65, "RPBE": 0.73, "rev-vdW-DF2": 0.54}}, "other_structures": {"others_that_r²SCAN+rVV10_relaxed_to_within_0.01_to_0.2_eV_a_cell": 1}, "structure": {"about": "Relaxed in r²SCAN+rVV10, in Cartesian Å, and without its 32 deepest atoms.", "cell": [[8.449, 0.0, 0.0], [0.0, 8.449, 0.0], [0.0, 0.0, 26.0]], "added": ["H 4.04 7.71 11.01", "H 7.71 4.03 11.00", "H 0.55 5.09 10.79", "H 5.09 0.56 10.79", "H 3.45 0.79 10.76", "H 0.79 3.45 10.75", "H 2.11 2.11 10.19", "H 6.40 1.78 10.09", "H 1.78 6.40 10.08", "H 7.36 7.36 9.38", "H 6.18 0.13 8.14", "H 0.13 6.18 8.14"], "others": ["N 0.13 4.20 10.51", "N 4.20 0.13 10.51", "Ti 2.14 2.14 8.38", "N 4.27 6.35 8.38", "N 6.35 4.27 8.38", "Ti 2.26 6.30 8.35", "Ti 6.30 2.26 8.35", "N 2.13 4.23 8.33", "N 4.22 2.13 8.33", "N 2.07 8.44 8.33", "N 8.44 2.07 8.33", "Ti 4.08 0.04 8.32", "Ti 0.04 4.08 8.32", "Ti 0.07 0.07 8.31", "Ti 6.27 6.27 8.26", "Ti 4.21 4.21 8.22", "N 0.00 0.00 6.27", "N 6.33 2.11 6.25", "N 2.11 6.33 6.25", "N 6.34 6.34 6.24", "N 4.23 4.23 6.24", "N 0.01 4.22 6.24", "N 4.22 0.01 6.24", "N 2.11 2.11 6.22", "Ti 8.44 2.10 6.22", "Ti 2.10 8.44 6.22", "Ti 4.22 6.38 6.21", "Ti 6.38 4.22 6.21", "Ti 2.08 4.23 6.20", "Ti 4.23 2.08 6.20", "Ti 6.35 0.00 6.20", "Ti 0.00 6.35 6.20"]}, "run_times": ["r²SCAN+rVV10 relaxation of the starting surface in our DFT code, with other functionals' single points (64 atoms): 906 s on 16 vCPUs (AMD EPYC).", "r²SCAN+rVV10 relaxations of a gas in our DFT code, with other functionals' single points, 5 runs (1 to 4 atoms): 29 to 7,010 s each on 8 vCPUs (AMD EPYC, Intel Xeon).", "relaxations with the treatment undone, on the learned potential PET-MAD-S (1.6): 21 s on 32 vCPUs (Intel Xeon 6975P-C).", "r²SCAN+rVV10 relaxations of the surfaces that products leave behind, in our DFT code, with other functionals' single points, 3 runs (63 to 74 atoms): 399 to 1,607 s each on 32 vCPUs (AMD EPYC, AMD EPYC 9755, Intel Xeon).", "basin hopping on the learned potentials PET-MAD-XS and PET-MAD-S (1.6), 2 runs (76 atoms): 1,501 to 2,267 s each on 16 vCPUs (AMD EPYC).", "random changes to structures, with no calculation, 2 runs: 6 to 8 s each on 4 vCPUs (Intel Xeon).", "relaxations with a learned potential, and not DFT, 4 runs (76 atoms): 1 to 38 s each on one shared H100.", "r²SCAN+rVV10 relaxations of a coverage's candidates in our DFT code, with other functionals' single points (76 atoms): 1,739 s on 32 vCPUs (AMD EPYC)."]}